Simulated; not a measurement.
{"material": "amorphous Ta₀.₉Ga₀.₁O₂.₄ on monolayer WSe₂", "family": "amorphous insulators on monolayer channels", "design": {"channel": "WSe2", "host": "Ta", "guest": "Ga", "share": 0.1, "nitrogen": 0}, "what": "band alignment of amorphous Ta₀.₉Ga₀.₁O₂.₄ and monolayer WSe₂, as the mean of 16 stacks", "method": "A stack is periodic, with one perfect trigonal prismatic sheet of 12 formula units between the two faces of a film of the insulator. The film was melted and quenched alone by the learned potential PET-MAD, with every mass set to 25 u, and four hydrogens on each face, which extra anions balance (two H₂O in an oxide). Restraints kept it within 21 Å, the anions apart, and each hydrogen on an anion near its face. That potential, with D3's dispersion, laid the sheet on the film and set the stack's height. Then r²SCAN+rVV10 relaxed its atoms for up to about eight steps at Γ, and r²SCAN at one other k-point lined up the sheet and the film's middle by the potentials at their atoms. The insulator's edges are medians over 6 cells of the glass alone, which PET-MAD quenched and r²SCAN relaxed. They are from PBE0 with 1/ε∞ of exact exchange, in one snapshot of PET-MAD's zero-point and 300 K vibrations. The sheet is cut from the 2H crystal, as r²SCAN+rVV10 relaxes that. Its edges are the free sheet's in HSE06, each moved as spin–orbit coupling moves r²SCAN's. The code is our DFT code, but for the crystal, the spin–orbit shifts and the glass's ε∞, which are VASP's. The optical permittivity is from r²SCAN in VASP.", "check_against_measurements": {"summary": "This method failed its check, against 20 barriers for holes by photoemission on MoS₂ and WS₂ of one or more layers. A change of insulator was 1.31 eV off (root mean square), where 0.5 was allowed and predicting no change gives 1.28. The values were 1.0 eV off, and the worst, one each of TiO₂ and ZnO, 2.5 eV. Three changes of channel on silica were 0.95 eV off, against 0.57. Six conduction edges by internal photoemission were from 0.4 eV too low to 1.4 eV too high. These figures are from before hydrogen was tethered to the anions in the melt. The channel's gap, which the barrier for electrons subtracts, is unchecked, as are the density, the permittivity and the bonds.", "properties": {}}, "caveats": ["The barriers rest on the dipoles of the film's faces, which the potential and the assumed amount of hydrogen set, and the standard errors leave that out. The potential feels no long-range field, and nothing keeps a film unpolarised. So a stack's barriers are for the film's middle, between faces whose own can differ by 2 eV. An insulator that is grown on a sheet may meet it quite differently, and its screening of the sheet's gap isn't included.", "A stack has a gap if r²SCAN gives it over 0.3 eV at its one k-point. The others are averaged in, and the mean is unsound if they are the majority.", "By our own rule, a cell is partly crystallised if its cations' strongest Bragg peak is over half a perfect crystal's. Glassy ones have 0.15 to 0.4 of it, and some lie between.", "The hybrid's gaps of these glasses can miss those of real films by about 2 eV either way. Silica's is 9.9 eV against a measured 8.9 (Afanas'ev and Stesmans, 2000).", "The quick quench leaves defects in some films, such as molecules of water, or silicon with under four anions."], "percent_of_stacks_with_a_gap": 100.0, "channel_gap_ev": 1.763, "values": {"electron_barrier_ev": 0.244, "hole_barrier_ev": 3.649, "insulator_gap_ev": 5.656, "density_g_cm3": 6.617, "optical_permittivity": 3.832}, "standard_errors_of_sampling": {"electron_barrier_ev": 0.097, "hole_barrier_ev": 0.124, "insulator_gap_ev": 0.11, "density_g_cm3": 0.159, "optical_permittivity": 0.094}, "standard_deviation_between_stacks_ev": 0.357, "with_the_glass_edges_from": {"r2scan": {"electron_barrier_ev": -0.434, "hole_barrier_ev": 2.676}, "hse06": {"electron_barrier_ev": -0.056, "hole_barrier_ev": 3.369}, "dielectric_dependent_pbe0_at_rest": {"electron_barrier_ev": 0.345, "hole_barrier_ev": 3.799}}, "partly_crystallised_but_counted_with_the_rest": {"stacks": "0 of 16", "cells_of_the_glass": "0 of 6"}, "estimate_for_four_sheets": {"how": "No such stack was calculated. Four free sheets' edges are placed by the potentials at their outermost sheet's atoms, in the monolayer's line-up. They are from a 6×6 k-mesh, which can widen the gap by about 0.1 eV.", "electron_barrier_ev": 0.36, "hole_barrier_ev": 3.706, "channel_gap_ev": 1.59}, "definitions": "The barrier for holes is the channel's valence edge less the insulator's, and that for electrons is the insulator's conduction edge less the channel's. By our own rule, the glass's valence edge passes over one filled level for every 20 anions, which in oxides usually puts it 0.2 to 0.7 eV under the highest, and with nitrogen can put it further. Its conduction edge passes over up to as many empty levels that are spread over fewer than ten atoms.", "run_times": ["r²SCAN and HSE06 on the channel in our DFT code, 2 runs (3 to 12 atoms): 24 to 45 s each on 16 vCPUs (AMD EPYC, Intel Xeon).", "melt, quench and vibrations of the glass with PET-MAD, 6 runs (102 atoms): 1,835 to 2,426 s each on 4 vCPUs (AMD EPYC).", "r²SCAN relaxation of the glass in our DFT code, 6 runs (102 atoms): 229 to 603 s each on 16 vCPUs (AMD EPYC).", "levels of the glass in our DFT code, once with HSE06 and twice with dielectric-dependent PBE0, 6 runs (102 atoms): 253 to 460 s each on 16 vCPUs (AMD EPYC, Intel Xeon).", "melt and quench of the film with PET-MAD, 16 runs (128 atoms): 971 to 2,256 s each on 4 vCPUs (AMD EPYC, Intel Xeon).", "relaxation of the sheet on the film with PET-MAD and D3, 16 runs (164 atoms): 318 to 765 s each on 4 vCPUs (AMD EPYC, Intel Xeon).", "r²SCAN+rVV10 relaxation of the stack in our DFT code, 16 runs (164 atoms): 89 to 148 s each on 16 vCPUs (AMD EPYC)."]}